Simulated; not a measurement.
{"formula": "Ho4Ir7Ge6", "space_group": "Im-3m", "property": "Bader charges", "method": {"name": "r²SCAN, with Bader's analysis of the density", "program": "our DFT code", "known_error": "In our tests on ten compounds of lanthanides with 4f in the core, our DFT code's charge on the lanthanide was 0.03 to 0.08 e higher than VASP's, and no other element's differed by more."}, "notes": ["Sites are numbered by element in the order of the structure's list, and are given only where an element's atoms differ by 0.05 e or more.", "A Bader charge is not an oxidation state: in a salt it's usually smaller, and in an alloy it also counts how the atoms share the space.", "Our own script averages the atoms' charges, and gives any maximum of the density on a bond between two like atoms of a non-metal or metalloid to those atoms.", "Electrons between the atoms, as in an electride, count as an atom's unless the density has a maximum there.", "The values leave out spin–orbit coupling.", "The remaining notes are on the crystal's structure and ground state.", "Ho is calculated as trivalent, with its 4f electrons held in the core, so their moment and levels are left out. Its PAW file is pslibrary's, regenerated with an added f projector that was set by agreement with VASP.", "The ground state's values with spin–orbit coupling are our DFT code's without it, plus the changes that VASP finds in r²SCAN, since our DFT code can't add it with our PAW files that hold 4f electrons in the core."], "structure": {"cell": {"a": 8.326}, "sites": [["Ho", "8c", 0.25, 0.25, 0.25], ["Ir", "2a", 0, 0, 0], ["Ir", "12d", 0.25, 0, 0.5], ["Ge", "12e", 0.3187, 0, 0]], "relaxed_in": "r²SCAN", "starting_structure": "a calculated one from the Materials Project"}, "values": {"mean_charges_e": {"Ho": 1.72, "Ir": -0.97, "Ge": -0.01}, "charges_of_unlike_sites_e": {"Ir1": -0.92, "Ir2": -0.98}, "mean_basin_volumes_Å3": {"Ho": 14.0, "Ir": 19.9, "Ge": 15.6}}, "ground_state": {"method": "r²SCAN", "program": "our DFT code", "energy_above_hull_meV_per_atom": 0, "magnetic_order_without_4f_moments": "none"}, "run_times": {"this_property": ["Our DFT code, r²SCAN single point with Bader charges (17 atoms, 7×7×7 k-mesh): 45 s on 4 vCPUs (AMD EPYC)."]}}